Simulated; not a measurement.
{"formula": "ZrMo2B4", "space_group": "Immm", "property": "Bader charges", "method": {"name": "r²SCAN, with Bader's analysis of the density", "program": "our DFT code", "known_error": "In our tests on over 100 crystals, our DFT code's and VASP's mean charges of an element differed by 0.01 e in the median, and by about 0.3 e at most, in perchlorates, where our DFT code's match a calculation with all the electrons."}, "notes": ["A Bader charge is not an oxidation state: in a salt it's usually smaller, and in an alloy it also counts how the atoms share the space.", "Our own script averages the atoms' charges, and gives any maximum of the density on a bond between two like atoms of a non-metal or metalloid to those atoms.", "Electrons between the atoms, as in an electride, count as an atom's unless the density has a maximum there."], "values": {"mean_charges_e": {"Zr": 1.67, "Mo": 0.75, "B": -0.79}, "mean_basin_volumes_Å3": {"Zr": 10.9, "Mo": 13.1, "B": 8.7}}, "structure": {"cell": {"a": 3.131, "b": 3.291, "c": 13.93}, "sites": [["Zr", "2a", 0, 0, 0], ["Mo", "4j", 0.5, 0, 0.1881], ["B", "4i", 0, 0, 0.4308], ["B", "4j", 0.5, 0, 0.3634]], "relaxed_in": "r²SCAN", "starting_structure": "a calculated one from the Alexandria database"}, "ground_state": {"method": "r²SCAN", "program": "our DFT code", "energy_above_hull_meV_per_atom": 76, "magnetic_order": "none"}, "run_times": {"this_property": ["Our DFT code, r²SCAN single point with Bader charges (7 atoms, 1,296 k-points): 21 s on 4 vCPUs (AMD EPYC)."]}}